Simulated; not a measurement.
{"formula": "PtSb2", "space_group": "Pa-3", "property": "the elastic constants, and the bulk, shear and Young's moduli", "method": {"name": "small strains, starting from the crystal as relaxed in optB88-vdW", "program": "VASP 6.6.1", "run_in": "optB88-vdW", "as_run": ["VASP strained the relaxed crystal, in optB88-vdW."], "in_general": "The cell is strained slightly along each independent direction, its atoms are relaxed, and the elastic constants are read from the stresses, in the ground state's own method and magnetic order. The moduli are Hill's means for a dense polycrystal at 0 K. They say how a perfect crystal gives at first, and nothing of when it yields or breaks. Our DFT code, VASP or ABINIT gives the forces and stresses, and our own scripts fit the constants to them. Outside our DFT code they also relax the atoms, and they correct VASP's stress for its cutoff."}, "notes": ["VASP strained the relaxed crystal, in optB88-vdW."], "values": {"bulk_modulus_in_GPa": 102, "shear_modulus_in_GPa": 54, "Young's_modulus_in_GPa": 138}, "structure": {"cell": {"a": 6.57}, "sites": [["Pt", "4a", 0, 0, 0], ["Sb", "8c", 0.3749, 0.3749, 0.3749]], "relaxed_in": "optB88-vdW", "starting_structure": "a measured one from the Crystallography Open Database"}, "notes_on_the_results": {"notes": ["Elastic constants in GPa (atoms relaxed under strains of about 2%): C₁₁ = 205, C₁₂ = 50.8, C₄₄ = 42.5.", "A polycrystal, by Hill's mean: bulk modulus 102 GPa, shear modulus 54.1 GPa, Young's modulus 138 GPa, Poisson's ratio 0.28."]}, "run_times": {"this_calculation": ["The learned potential PET-OMat, finite-difference Hessian to precondition DFT's relaxation, 2 runs (12 atoms): 7 s each on 4 vCPUs (AMD EPYC).", "VASP, optB88-vdW relaxation in a fixed cell for the elastic constants, 2 runs (12 atoms, 9×9×9 k-mesh): 49 min (3 steps) and 60 min (5 steps) on 16 vCPUs (AMD EPYC).", "Together these used 29 vCPU-hours."]}}